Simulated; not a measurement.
{"formula": "Ba2Au", "space_group": "C2/m", "property": "electric field gradients and quadrupole couplings", "method": {"name": "r²SCAN+rVV10", "program": "dft", "known_error": "In our tests on 74 crystals, 83 quadrupole couplings of various elements lay typically 10% from the measured ones, and within 25% four times in five, though small ones can be far off."}, "notes": ["The gradients are for atoms at rest. Vzz is the tensor's principal value of largest size. A coupling is the size of eQVzz/h, for the isotope's tabulated quadrupole moment Q (Stone, IAEA, INDC(NDS)-0833, 2021). A site's number counts its element's sites in the structure's order. The gradients are calculated with harder PAW data than usual, which can change the gradients at elements other than Au by about a tenth.", "Spin–orbit coupling is left out, which can move the gradients at and beside Au. In our tests it moved some heavy elements' by next to nothing, and Bi's in Bi₂Se₃ by over half."], "caution": "Some of these results are doubtful; see the notes after them.", "values": {"sites": {"Ba1": {"Vzz_1e21_V_per_m2": -1.69, "asymmetry": 0.87, "isotope": "137Ba", "quadrupole_coupling_size_MHz": 9.65, "highest_NQR_line_MHz": 5.39}, "Ba2": {"Vzz_1e21_V_per_m2": 2.68, "asymmetry": 0.97, "isotope": "137Ba", "quadrupole_coupling_size_MHz": 15.3, "highest_NQR_line_MHz": 8.76}}}, "structure": {"cell": {"a": 15.889, "b": 4.302, "c": 8.237, "beta": 112.45}, "sites": [["Ba", "4i", 0.0281, 0, 0.2472], ["Ba", "4i", 0.2813, 0, 0.2417], ["Au", "4i", 0.3857, 0, 0.9599]], "relaxed_in": "r²SCAN+rVV10", "starting_structure": "a calculated one from the Alexandria database"}, "ground_state": {"method": "r²SCAN+rVV10", "program": "dft", "energy_above_hull_meV_per_atom": 10, "magnetic_order": "none"}, "notes_on_the_results": {"notes": ["By Löwdin's projections, Au's d orbitals hold 9.68 electrons, and dxy + dx²−y² − (dxz + dyz)/2 − dz² is 0.00, with z along the axis of Vzz. These counts move charge from anions to cations, so they compare only between sites with like neighbours, and to about 0.03 electron. A positive imbalance makes Vzz more positive, but uneven p orbitals, which aren't counted, often outweigh it.", "At Ba1 and Ba2, a coarser mesh of k-points may change the gradient by up to a quarter, or by 0.04 × 10²¹ V/m² where it is small.", "Where the asymmetry is near 1, Vzz's sign and axis say little."]}, "run_times": {"this_property": ["r²SCAN+rVV10 single point with electric field gradients, 2 runs (6 atoms, 800 eV cutoff): 28 s (864 k-points) and 49 s (1,600 k-points) on 16 vCPUs (AMD EPYC).", "r²SCAN+rVV10 single point (6 atoms, 384 k-points): 29 s on 16 vCPUs (Intel Xeon).", "Together these used 28 vCPU-minutes."]}}